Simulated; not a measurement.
{"formula": "Cr8Ir", "space_group": "I4/mmm", "property": "Mössbauer parameters", "of": {"nucleus": "193Ir"}, "method": {"name": "r²SCAN", "program": "dft", "known_error": "These runs use the DFT code's usual PAW data, as the ground state did."}, "notes": ["The hyperfine field rests on the calculated magnetic order, leaves out its orbital and dipolar parts, which can be as large, and isn't given as a value. It has hardly been tested at this nucleus, and may be several times off.", "Spin–orbit coupling is left out, which can move the gradients at and beside Ir. In our tests it moved some heavy elements' by next to nothing, and Bi's in Bi₂Se₃ by over half.", "The gradients are those of the magnetic state, whose order, uneven filling of the orbitals or slight distortion can give a site a gradient or an asymmetry that the structure's symmetry forbids.", "The remaining notes are on the crystal's structure and ground state.", "r²SCAN puts the magnetic metals Cr, Fe and Co too low in energy beside many of their compounds, so one that has been made can seem unstable, most of all where that element is among its competing phases.", "r²SCAN can give a metal moments that are too large, or that the real one lacks, and can choose the wrong order.", "r²SCAN's large moments on Cr made several metals' volumes over 5% too large in our tests."], "values": {"sites": {"Ir": {"isomer_shift_mm_per_s": 0.95, "quadrupole_splitting_mm_per_s": 1.15, "Vzz_1e21_V_per_m2": 7.44, "asymmetry": 0, "Vzz_axis": "along c", "contact_hyperfine_field_T": null}}}, "structure": {"cell": {"a": 8.928, "c": 2.976}, "sites": [["Cr", "8h", 0.3298, 0.3298, 0], ["Cr", "8i", 0.332, 0, 0], ["Ir", "2a", 0, 0, 0]], "relaxed_in": "r²SCAN", "starting_structure": "a calculated one from the Alexandria database"}, "ground_state": {"method": "r²SCAN", "program": "dft", "energy_above_hull_meV_per_atom": 61, "magnetic_order": "antiferromagnetic"}, "notes_on_the_results": {"notes": ["The parameters are for atoms at rest. Velocities are for the γ ray of 73 keV. The splitting has the sign of eQVzz, for the ground level's tabulated quadrupole moment Q of +751 mb (Stone, IAEA, INDC(NDS)-0833, 2021).", "At Ir the calculation gives a contact hyperfine field of size 92.7 T.", "By Löwdin's projections in the DFT code, Ir's d orbitals hold 8.01 electrons, and dxy + dx²−y² − (dxz + dyz)/2 − dz² is +0.08, with z along the axis of Vzz. These counts move charge from anions to cations, so they compare only between sites with like neighbours, and to about 0.03 electron. A positive imbalance makes Vzz more positive, but uneven p orbitals, which aren't counted, often outweigh it.", "The isomer shift is against Ir metal, from the density at the nucleus by a straight line that is fitted to the measured shifts of 7 sites. So few sites make the known error itself unsure, and five of them are complex ions, which we calculated in salts of our own choice."]}, "run_times": {"this_property": ["r²SCAN single point with electric field gradients (18 atoms, 750 k-points, spin-polarised): 93 s on 16 vCPUs (Intel Xeon).", "r²SCAN single point with electric field gradients on a coarser k-mesh as a check (18 atoms, 352 k-points, spin-polarised): 1.7 min on 4 vCPUs (Intel Xeon).", "r²SCAN single point (18 atoms, 352 k-points, spin-polarised): 49 s on 16 vCPUs (Intel Xeon).", "Together these used 45 vCPU-minutes."]}}